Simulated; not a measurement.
{"formula": "Sc2NiCuC", "space_group": "P4/mmm", "property": "relaxed structure and formation energy", "method": {"name": "r²SCAN", "program": "dft", "known_error": "On alloys and other crystals with few anions or none in our tests, it missed measured formation enthalpies by 0.05 eV per atom and volumes by 1.5% on average. Its competing phases and elements may have used any of our builds. Put on one zero, their energies agreed within 0.13 meV per atom in nine of ten, but about one magnetic run in fifty ended in another state."}, "notes": ["A learned potential took the relaxation's first steps, and DFT finished it. No distortion of lower symmetry was looked for, except any that an order of spins or orbitals brings, so the crystal may be unstable against one.", "The hull is built from a list of measured and predicted phases of these elements, in the same method. Most of those were relaxed by a learned potential and then loosely by DFT, which in a few left the potential's cell as it was.", "In our tests the cohesive energies of 22 transition metals missed by 0.4 eV per atom on average, and a compound carries its elements' errors in proportion.", "The states at the Fermi level are averaged over about 0.1 eV.", "Our list of phases has no other structure of this formula, so none was compared."], "structure": {"cell": {"a": 4.515, "c": 3.617}, "sites": [["Sc", "2e", 0, 0.5, 0.5], ["Ni", "1a", 0, 0, 0], ["Cu", "1c", 0.5, 0.5, 0], ["C", "1b", 0, 0, 0.5]], "relaxed_in": "r²SCAN", "before_relaxation": {"source": "a calculated one from the Alexandria database", "space_group": "P4/mmm", "cell": {"a": 4.52, "c": 3.659}, "sites": [["Sc", "2e", 0, 0.5, 0.5], ["Ni", "1a", 0, 0, 0], ["Cu", "1c", 0.5, 0.5, 0], ["C", "1b", 0, 0, 0.5]]}}, "values": {"formation_energy_eV_per_atom": -0.376, "energy_above_hull_meV_per_atom": 106, "cohesive_energy_eV_per_atom": 5.22, "band_gap_eV": 0.0, "states_at_fermi_level_per_eV_per_atom": 0.61, "unenhanced_sommerfeld_coefficient_mJ_per_K2_per_mol_of_atoms": 1.44, "density_g_per_cm3": 5.05, "volume_Å3_per_atom": 14.75, "magnetic_order": "none", "dimensions_of_bonding": 3, "is_polar": false, "nearest_neighbours_Å": {"Ni–C": 1.81, "Sc–C": 2.26, "Sc–Cu": 2.89}, "neighbours": {"Sc": "2 C at 2.26 Å (180° apart), 4 Ni at 2.89 Å, 4 Cu at 2.89 Å and 6 Sc (4 at 3.19 and 2 at 3.62 Å)", "Ni": "2 C at 1.81 Å (180° apart), 8 Sc at 2.89 Å and 4 Cu at 3.19 Å", "Cu": "8 Sc at 2.89 Å and 4 Ni at 3.19 Å", "C": "2 Ni at 1.81 Å (180° apart) and 4 Sc at 2.26 Å [CNi₂Sc₄ octahedron]"}, "shortest_distances_of_other_pairs_Å": {"Ni–Ni": 3.62, "Cu–Cu": 3.62}, "lowest_mixture_of_other_formulas": [{"formula": "Sc4C3", "space_group": "I-43d", "share_of_atoms": 0.391, "formation_energy_eV_per_atom": -0.641, "structure_is_from": "the Materials Project"}, {"formula": "ScNi2", "space_group": "Fd-3m", "share_of_atoms": 0.281, "formation_energy_eV_per_atom": -0.488, "structure_is_from": "the Materials Project"}, {"formula": "Sc2Cu7", "space_group": "C2/m", "share_of_atoms": 0.257, "formation_energy_eV_per_atom": -0.219, "structure_is_from": "our own calculations"}, {"formula": "Sc4Ni2C5", "space_group": "Pmm2", "share_of_atoms": 0.071, "formation_energy_eV_per_atom": -0.539, "structure_is_by_analogy": true}], "energy_above_that_mixture_meV_per_atom": 106}, "notes_on_the_results": {"notes": ["The formation energy is relative to hcp Sc (ferromagnetic in r²SCAN, unlike the real metal; the moments lower that metal by about 40 meV per Sc atom), ferromagnetic fcc Ni, fcc Cu and graphite.", "No lower state came from starting with parallel or opposed spins."]}, "run_times": {"relaxation_and_ground_state": ["The learned potential PET-OMat, first guess at the structure, which DFT may not use (5 atoms): 10 s on 4 vCPUs (AMD EPYC).", "r²SCAN single point, 11 runs: from 5 s (5 atoms, 432 k-points, light settings) to 22 s (10 atoms, 216 k-points, spin-polarised, light settings) on 4 vCPUs, summing to 1.9 min.", "r²SCAN relaxation (5 atoms, 490 k-points, 4 steps): 10 s on 4 vCPUs (AMD EPYC).", "r²SCAN single point with band energies (5 atoms, 588 k-points, bands at 283 k-points): 12 s on 4 vCPUs (AMD EPYC).", "Together these used 9.5 vCPU-minutes."]}}